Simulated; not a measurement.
{"fragment": "F", "formula": "F", "face": "θ-CuAl₂(101)", "about": "Part of a network of reactions for the thermal atomic layer deposition of CuAl2 on itself. The slab was cut from the crystal at rev-vdW-DF2's lattice (a = 6.044, c = 4.870 Å), and is 6.3 Å thick, with its lowest 42% of atoms held and Al and Cu outermost. In rev-vdW-DF2 its surface energy is 20% above that of the lowest face that was tried, (001), at chemical potentials midway between those of the film's equilibria with its two neighbouring solids. In rev-vdW-DF2's tests of this slab with Cl, CO and an adatom, a finer k-mesh than the energies' moved an energy of adsorption by up to 0.03 eV (2.5%), a wider cell (where the site was the same) by 0.01 eV (1.1%), and more held layers by 0.11 eV (10.4%), where the percentages are of those energies' mean size. By rev-vdW-DF2's static energies this ending would take up more Al even at the film's Al-poor limit, so a lone fragment here binds to a face that would probably be partly covered. The film is taken to be this form of the crystal, though it may grow in another, or be amorphous.", "method": "Plane-wave PAW DFT. rev-vdW-DF2 made the structures and vibrations, from starts that learned potentials proposed, and r²SCAN+rVV10, optB88-vdW and RPBE are single points on those structures. optB88-vdW is close kin to rev-vdW-DF2, so their agreement shows little, and RPBE has no dispersion, so it binds large fragments too weakly. A star marks what is adsorbed. Each fragment is alone in its cell on a clean face, where a film that grows is crowded and rough. Energies are electronic, with no zero-point energy unless they say so. The slab is Al48Cu24, with its lowest 30 atoms held, in a cell of 1.41 nm² by 20 Å, with a dipole correction. Its k-mesh is 2×2 shifted for structures and 3×3 shifted for energies, which are extrapolated from a Gaussian smearing of 0.2 eV. Each energy had a search for lower electronic states. rev-vdW-DF2's also tested for a magnet, and the other methods have spin only where it found one. Free molecules and solids were relaxed in rev-vdW-DF2 too, in cells and meshes of their own, and each method has one cutoff for them and the slab. Atoms count as bonded within 1.22 times the sum of their covalent radii plus 0.1 Å, and hollows of different stacking aren't told apart. Wavenumbers are with the slab held still, so by the reduced mass the stretch of a bond to one of its atoms is too low, by up to about half where that atom is much the lighter.", "search": "The learned potential PET-MAD relaxed 32 starts, which were made by docking it at random sites. Another learned potential relaxed 48 more starts. DFT relaxed 4 of the proposed structures.", "known_errors": ["Against 9 binding energies of H, O and small molecules on Ru, Rh and Ir, derived from measurements, the mean absolute error was 0.33 eV (29% of the mean size) in rev-vdW-DF2, 0.49 (43%) in r²SCAN+rVV10, 0.33 (29%) in optB88-vdW and 0.29 (25%) in RPBE. In rev-vdW-DF2, all of them were too strong. RPBE's error is mostly that of NH₃ and two alkanes, which it binds too weakly or not at all. In rev-vdW-DF2, 7 differences between them of over 0.2 eV (0.61 on average) were 25% off, and 100% had the right sign. So rev-vdW-DF2 missed our pass mark (0.2 eV and 25%, with differences under 50% off and 85% right in sign). Trends between faces are barely tested. No measured case had a halogen, a precursor or a large ligand, or was on Mo or a compound.", "A random 75 early fragments were searched again, about three times as hard and from another seed. In rev-vdW-DF2 that found a state over 0.1 eV lower (3% of a mean formation energy) in 6 of them, by at most 0.8 eV. The larger ones among them had had about 50 to 65 starts on PET-MAD, where later ones have 112."], "adsorption_energy_eV": {"reaction": "F(g) → F*", "unpaired_electrons_in_the_gas": 1, "rev-vdW-DF2": -5.44, "r²SCAN+rVV10": -5.37, "optB88-vdW": -5.45, "RPBE": -5.03, "range": "0.42 eV, 8% of their mean size (0.08 eV without RPBE)", "signs": "agree"}, "formation_energy_eV": {"reaction": "HF(g) → F* + 0.5 H2(g)", "rev-vdW-DF2": -1.55, "r²SCAN+rVV10": -1.7, "optB88-vdW": -1.66, "RPBE": -1.34, "range": "0.36 eV, 23% of their mean size (0.15 eV without RPBE)", "signs": "agree"}, "desorption": {"about": "Whole, by detailed balance with an ideal gas, assuming that every collision sticks with no barrier, on 15 sites a nm². It may react sooner. The adsorbate's atoms vibrate harmonically on a rigid slab, with imaginary modes and those under 50 cm⁻¹ raised to that, which understates the entropy of what is loosely bound.", "°C": [200, 300, 400], "rev-vdW-DF2_zero_point_change_on_adsorbing_eV": 0.04, "free_energy_of_adsorption_at_10_Pa_eV": {"rev-vdW-DF2": [-4.47, -4.27, -4.07], "r²SCAN+rVV10": [-4.4, -4.2, -4.0], "optB88-vdW": [-4.48, -4.28, -4.08], "RPBE": [-4.05, -3.86, -3.66]}, "log10_rate_constant_per_s": {"rev-vdW-DF2": [-43.4, -33.3, -26.3], "r²SCAN+rVV10": [-42.6, -32.7, -25.8], "optB88-vdW": [-43.5, -33.4, -26.4], "RPBE": [-38.9, -29.7, -23.2], "range": [4.6, 3.7, 3.2], "range_without_RPBE": [0.9, 0.7, 0.6]}}, "in_rev-vdW-DF2": {"bonded": "F to 1 Al", "bonds_to_the_slab_Å": {"F1–Al(s)": [1.7]}, "bader_charge_e": -0.89, "work_function_eV": {"clean": 4.6, "with_it": 4.8}, "largest_move_of_a_slab_atom_Å": 0.24, "wavenumbers_cm-1": "63 96 554", "poses_and_their_eV_above_it_on_the_structures_mesh": [["F to 1 Al", 0.0], ["F to 2 Al", 0.19]], "structure_Å": "F1 0.00 0.00 1.44; Al(s) -0.63 0.60 -0.02"}, "run_times": ["a search for a fragment's poses with the learned potential PET-MAD (73 atoms): 108 s on 16 vCPUs (Intel Xeon).", "relaxations with a learned potential, and not DFT (73 atoms): 2 s on one shared H100.", "rev-vdW-DF2 relaxation of a slab, 5 runs (72 to 73 atoms): 53 to 140 s each on 16 vCPUs (Intel Xeon).", "rev-vdW-DF2 single point on a slab, with a search for lower electronic states, 3 runs (72 to 73 atoms): 13 to 301 s each on 16 vCPUs (AMD EPYC, Intel Xeon).", "r²SCAN+rVV10 single point on a slab, with a search for lower electronic states, 2 runs (72 to 73 atoms): 94 to 148 s each on 16 vCPUs (AMD EPYC, Intel Xeon).", "optB88-vdW single point on a slab, with a search for lower electronic states, 2 runs (72 to 73 atoms): 34 to 62 s each on 16 vCPUs (AMD EPYC).", "RPBE single point on a slab, with a search for lower electronic states, 2 runs (72 to 73 atoms): 50 to 57 s each on 16 vCPUs (Intel Xeon).", "rev-vdW-DF2 force constants of an adsorbate by finite differences in the DFT code (73 atoms): 81 s on 16 vCPUs (AMD EPYC)."]}